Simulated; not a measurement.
{"material": "HfSi₂ on InAlAs₂(001)", "family": "semiconductors under one contact", "design": {"semiconductor": "InAlAs2", "face": "(001)", "contact": "HfSi2"}, "name": "HfSi₂ on InAlAs₂(001)", "semiconductor": "InAlAs2", "semiconductor_face": "(001)", "contact": "HfSi2", "contact_structure": "C49", "contact_space_group": "Cmcm", "spin": "none, so any magnetic order is left out", "terminating_element": null, "segregated_element": null, "method": "Periodic cells of alternating semiconductor and contact, each with two interfaces and its own orientation of the contact, which takes the strain. The learned potential PET-MAD chose each cell's endings and arrangement. Our DFT code then relaxed all but the semiconductor's middle in r²SCAN (PAW, 480 eV). A barrier joins r²SCAN's Fermi level to the bulk's HSE06 band edges through the electrostatic potential in that middle, with spin–orbit coupling in the valence edge. It and the interface energy are means of the cell's two interfaces. The interface energy is against the bulk semiconductor and the strained contact, whose strain energy is the learned potential's, at the chemical potentials given, which are in the middle of any range that is left free, and against the pure element for any added atoms. That with no reservoir has each cell at the potentials that favour it least, of those that the two crystals allow with the difference between the two mixed elements held as given. A relaxation has settled once its forces are under 0.12 eV/Å and the next step promises under 0.03 eV, or once they are under 0.35 eV/Å and two steps have gained under 0.03 eV.", "check_against_measurements": {"summary": "The calculated electron barriers were compared with 84 published values, for cleanly laid metals and a few silicides on 16 semiconductors, and their difference between two semiconductors under one contact was 0.42 eV off (root mean square), or 0.38 eV without two partly finished cases. Diamond, SiC, GaN and ZnO were then set aside, as their barriers had been 0.6 to 1.2 eV off in separate checks of changing the contact, and on the other eleven it was 0.30 eV off, against 0.58 eV for predicting none, with barriers that were 0.16 eV too low on average, and nearly 0.4 eV on ZnS, ZnTe and CdTe. The difference between two contacts on one III–V crystal was worse than predicting none, and so was that between two nitrides or other such compounds on Si or Ge. On Ge, counting a later comparison, six of the seven contacts that were calculated under 0.35 eV measure 0.49 to 0.60. The ordered alloys, InAs, GaSb, AlSb, AlP, BP, BAs, BeTe, CdSe, the polar faces of CdS, compound contacts on any of these but Si and Ge, hole barriers, interface energies and the effect of changing the face are unchecked.", "properties": {"electron barrier": {"bar": "missed, with an error in a change of 0.42 eV, against a bar of 0.40 and 1.50 for predicting no change, once two partly finished cases are counted", "least_change_taken_as_resolved": "0.45 eV"}}, "failed": {"a barrier's change between two contacts on one III–V crystal": "an error in a change of 0.22 eV, against a bar of 0.40 and 0.17 for predicting no change", "a barrier's change between two nitrides or other such compounds on Si or Ge": "an error in a change of 0.36 eV, against a bar of 0.40 and 0.26 for predicting no change"}}, "notes": ["arsenic's chemical potential is against its layers as r²SCAN relaxed them, which lie much further apart than in grey arsenic", "every interface is clean and at 0 K; the search lets the outer 3 to 4 Å of each crystal mix, which for a reactive metal can take up most or all of the contact, as that may be only 11 Å thick", "the search is short and can miss the lowest arrangement, and the barriers have no image lowering or band bending", "the k-mesh is shifted to leave out the zone's centre, so states at a band's very edge aren't sampled; a negative barrier means that the Fermi level lies in the band, and its size is rough", "VASP supplied the band edges' small steps from the k-mesh to the true extrema, and the spin–orbit shift", "the two mixed elements' chemical potentials differ as the energies of formation of InAs and AlAs do, or as nearly as the contact allows", "InAlAs₂ is an ordered crystal, which stands for the alloy with equal parts"], "caution": "Some of these results are doubtful; see the notes after them.", "electron_barrier_eV": 0.42, "hole_barrier_eV": 0.94, "hse06_band_gap_eV": 1.36, "interface_energy_J_per_m2": 0.1, "interface_energy_with_no_reservoir_J_per_m2": 0.95, "values_are": "means over the cells", "cells_without_a_result": 0, "barrier_standard_error_eV": 0.3, "barrier_standard_error_is": "from the difference between a cell's two interfaces", "chemical_potentials_against_the_elements_eV": {"In": -0.37, "Al": -0.85, "As": -0.37, "Hf": -0.84, "Si": -0.42}, "cells": [{"contact_face": "(010)", "contact_strains_percent": [2.0, 1.7], "area_angstrom2": 69.1, "formula": "Al16As38Hf21In16Si30", "electron_barrier_eV": 0.42, "hole_barrier_eV": 0.94, "interface_energy_J_per_m2": 0.1, "rough_electron_barriers_at_the_semiconductors_upper_and_lower_faces_from_the_field_in_its_middle_eV": [0.72, 0.12], "k_mesh": [4, 4, 1], "largest_force_eV_per_angstrom": 0.088, "relaxation_settled": true, "thickest_mixed_layer_angstrom": 2.1, "contact_atoms": 51, "contact_atoms_over_3.6_angstrom_from_the_semiconductors": 23, "structure_from_the_learned_potential": {"lattice_angstrom": [[8.311, 0.0, 0.0], [0.0, 8.311, 0.0], [-0.449, -3.622, 38.14]], "species": ["Si", "Si", "Si", "Si", "Si", "Si", "Si", "Si", "Si", "Si", "Hf", "Hf", "Hf", "Hf", "Hf", "As", "As", "As", "As", "As", "In", "Hf", "In", "In", "In", "As", "As", "As", "As", "Al", "Al", "Al", "Al", "As", "As", "As", "As", "In", "In", "In", "In", "As", "As", "As", "As", "Al", "Al", "Al", "Al", "As", "As", "As", "As", "In", "In", "In", "In", "As", "As", "As", "As", "Al", "Al", "Al", "Al", "As", "As", "As", "As", "In", "In", "In", "In", "As", "As", "As", "As", "Al", "Al", "Al", "Al", "As", "As", "As", "As", "As", "Hf", "Hf", "Hf", "Hf", "Hf", "Si", "Si", "Si", "Si", "Si", "Si", "Si", "Si", "Si", "Si", "Hf", "Hf", "Hf", "Hf", "Hf", "Si", "Si", "Si", "Si", "Si", "Si", "Si", "Si", "Si", "Si", "Hf", "Hf", "Hf", "Hf", "Hf"], "cartesian_positions_angstrom": [[0.868, 6.94, -15.564], [6.684, 7.772, -15.549], [3.364, 6.092, -15.544], [0.03, 4.437, -15.54], [5.856, 5.269, -15.54], [1.686, 1.114, -15.54], [2.518, 3.597, -15.533], [7.503, 1.959, -15.53], [5.011, 2.775, -15.521], [4.188, 0.278, -15.526], [7.564, 6.134, -13.484], [4.173, 4.424, -13.467], [2.49, 7.72, -13.473], [0.84, 2.76, -13.446], [5.877, 1.119, -13.435], [5.065, 6.933, -12.541], [1.701, 5.218, -12.487], [0.034, 0.294, -12.471], [3.32, 1.888, -12.449], [6.651, 3.734, -12.364], [6.599, 1.76, -10.486], [4.231, 0.124, -10.486], [6.329, 5.773, -10.373], [1.85, 6.704, -10.303], [1.769, 1.51, -10.191], [4.153, 6.264, -8.749], [4.229, 2.038, -8.668], [8.246, 6.29, -8.61], [8.234, 2.16, -8.514], [-0.055, 0.04, -7.222], [0.035, 4.254, -7.232], [4.174, 8.32, -7.212], [4.179, 4.146, -7.343], [6.219, -0.004, -5.871], [6.233, 4.168, -5.941], [2.063, -0.011, -5.93], [2.129, 4.159, -5.942], [6.233, 6.233, -4.298], [6.233, 2.078, -4.298], [2.078, 6.233, -4.298], [2.078, 2.078, -4.298], [0.0, 6.233, -2.695], [0.0, 2.078, -2.695], [4.156, 6.233, -2.695], [4.156, 2.078, -2.695], [0.0, 0.0, -1.348], [0.0, 4.156, -1.348], [4.156, 8.311, -1.348], [4.156, 4.156, -1.348], [6.233, 0.0, 0.0], [6.233, 4.156, 0.0], [2.078, 0.0, 0.0], [2.078, 4.156, 0.0], [6.233, 6.233, 1.603], [6.233, 2.078, 1.603], [2.078, 6.233, 1.603], [2.078, 2.078, 1.603], [0.0, 6.233, 3.206], [0.0, 2.078, 3.206], [4.156, 6.233, 3.206], [4.156, 2.078, 3.206], [0.0, 0.0, 4.554], [0.0, 4.156, 4.554], [4.156, 8.311, 4.554], [4.156, 4.156, 4.554], [6.233, -0.006, 5.902], [6.234, 4.148, 5.941], [2.077, -0.006, 5.935], [2.077, 4.15, 5.847], [2.211, 2.131, 7.491], [1.94, 6.168, 7.491], [6.048, 6.247, 7.536], [6.416, 2.049, 7.541], [8.154, 6.53, 9.089], [4.308, 1.759, 9.091], [3.955, 5.918, 9.173], [0.202, 2.376, 9.178], [0.717, 0.232, 10.355], [3.438, 8.054, 10.356], [4.257, 3.75, 10.497], [8.203, 4.54, 10.498], [6.229, 4.141, 12.101], [1.244, 5.687, 12.365], [2.91, 2.591, 12.367], [7.859, 0.78, 12.44], [4.599, 7.498, 12.445], [2.071, 8.295, 13.26], [7.065, 6.619, 13.343], [5.393, 1.661, 13.343], [3.72, 5.003, 13.373], [0.428, 3.274, 13.374], [7.882, 4.96, 15.421], [0.413, 7.452, 15.415], [3.729, 0.825, 15.414], [4.578, 3.322, 15.423], [2.887, 6.644, 15.422], [1.261, 1.638, 15.422], [5.403, 5.8, 15.428], [7.051, 2.477, 15.428], [6.229, 8.297, 15.427], [2.072, 4.138, 15.446], [6.23, 4.139, 17.533], [1.237, 5.802, 17.527], [7.898, 0.807, 17.515], [4.562, 7.469, 17.515], [2.912, 2.472, 17.528], [7.057, 6.636, 18.233], [2.075, 8.291, 18.246], [0.415, 3.303, 18.235], [5.403, 1.643, 18.237], [3.733, 4.973, 18.237], [5.395, 5.809, 19.789], [0.409, 7.465, 19.791], [7.065, 2.478, 19.786], [3.74, 0.816, 19.79], [2.074, 4.14, 19.791], [6.228, 8.299, 20.504], [1.246, 1.641, 20.5], [7.889, 4.979, 20.496], [4.57, 3.313, 20.504], [2.906, 6.632, 20.51]]}, "structure_relaxed_in_r2scan": {"lattice_angstrom": [[8.311, 0.0, 0.0], [0.0, 8.311, 0.0], [-0.451, -3.634, 38.211]], "species": ["Si", "Si", "Si", "Si", "Si", "Si", "Si", "Si", "Si", "Si", "Hf", "Hf", "Hf", "Hf", "Hf", "As", "As", "As", "As", "As", "In", "Hf", "In", "In", "In", "As", "As", "As", "As", "Al", "Al", "Al", "Al", "As", "As", "As", "As", "In", "In", "In", "In", "As", "As", "As", "As", "Al", "Al", "Al", "Al", "As", "As", "As", "As", "In", "In", "In", "In", "As", "As", "As", "As", "Al", "Al", "Al", "Al", "As", "As", "As", "As", "In", "In", "In", "In", "As", "As", "As", "As", "Al", "Al", "Al", "Al", "As", "As", "As", "As", "As", "Hf", "Hf", "Hf", "Hf", "Hf", "Si", "Si", "Si", "Si", "Si", "Si", "Si", "Si", "Si", "Si", "Hf", "Hf", "Hf", "Hf", "Hf", "Si", "Si", "Si", "Si", "Si", "Si", "Si", "Si", "Si", "Si", "Hf", "Hf", "Hf", "Hf", "Hf"], "cartesian_positions_angstrom": [[0.864, 6.945, -15.578], [6.683, 7.798, -15.552], [3.365, 6.112, -15.562], [0.037, 4.446, -15.544], [5.858, 5.275, -15.545], [1.687, 1.116, -15.547], [2.521, 3.606, -15.543], [7.511, 1.97, -15.539], [5.018, 2.78, -15.536], [4.196, 0.288, -15.529], [7.565, 6.161, -13.495], [4.176, 4.45, -13.488], [2.491, 7.713, -13.494], [0.849, 2.759, -13.448], [5.869, 1.149, -13.441], [5.049, 6.968, -12.571], [1.697, 5.215, -12.523], [0.03, 0.305, -12.42], [3.333, 1.877, -12.472], [6.623, 3.764, -12.341], [6.568, 1.778, -10.475], [4.22, 0.124, -10.463], [6.361, 5.856, -10.419], [1.854, 6.66, -10.341], [1.675, 1.459, -10.322], [4.183, 6.264, -8.726], [4.191, 2.026, -8.655], [8.26, 6.258, -8.607], [8.249, 2.134, -8.516], [-0.043, 0.021, -7.244], [0.03, 4.223, -7.233], [4.185, 8.314, -7.211], [4.169, 4.138, -7.327], [6.233, -0.006, -5.864], [6.228, 4.168, -5.926], [2.068, -0.011, -5.919], [2.119, 4.159, -5.92], [6.233, 6.233, -4.298], [6.233, 2.078, -4.298], [2.078, 6.233, -4.298], [2.078, 2.078, -4.298], [0.0, 6.233, -2.695], [0.0, 2.078, -2.695], [4.156, 6.233, -2.695], [4.156, 2.078, -2.695], [0.0, 0.0, -1.348], [0.0, 4.156, -1.348], [4.156, 8.311, -1.348], [4.156, 4.156, -1.348], [6.233, 0.0, 0.0], [6.233, 4.156, 0.0], [2.078, 0.0, 0.0], [2.078, 4.156, 0.0], [6.233, 6.233, 1.603], [6.233, 2.078, 1.603], [2.078, 6.233, 1.603], [2.078, 2.078, 1.603], [0.0, 6.233, 3.206], [0.0, 2.078, 3.206], [4.156, 6.233, 3.206], [4.156, 2.078, 3.206], [0.0, 0.0, 4.554], [0.0, 4.156, 4.554], [4.156, 8.311, 4.554], [4.156, 4.156, 4.554], [6.233, -0.004, 5.893], [6.233, 4.151, 5.933], [2.078, -0.004, 5.935], [2.078, 4.151, 5.832], [2.206, 2.143, 7.486], [1.948, 6.158, 7.485], [6.048, 6.252, 7.532], [6.417, 2.049, 7.534], [8.166, 6.522, 9.049], [4.299, 1.772, 9.051], [3.965, 5.911, 9.144], [0.19, 2.384, 9.147], [0.71, 0.235, 10.341], [3.445, 8.057, 10.342], [4.256, 3.738, 10.491], [8.207, 4.556, 10.491], [6.232, 4.143, 12.062], [1.209, 5.684, 12.364], [2.942, 2.6, 12.361], [7.885, 0.766, 12.424], [4.578, 7.519, 12.425], [2.076, 8.298, 13.294], [7.047, 6.64, 13.348], [5.415, 1.644, 13.347], [3.695, 5.015, 13.391], [0.456, 3.268, 13.392], [7.88, 4.956, 15.426], [0.411, 7.459, 15.43], [3.74, 0.825, 15.429], [4.582, 3.327, 15.426], [2.885, 6.65, 15.434], [1.267, 1.633, 15.435], [5.407, 5.803, 15.436], [7.054, 2.479, 15.436], [6.231, 8.298, 15.436], [2.076, 4.141, 15.459], [6.231, 4.141, 17.55], [1.237, 5.81, 17.542], [7.897, 0.815, 17.54], [4.565, 7.468, 17.538], [2.915, 2.471, 17.542], [7.058, 6.638, 18.259], [2.078, 8.296, 18.272], [0.417, 3.308, 18.259], [5.404, 1.646, 18.271], [3.733, 4.974, 18.256], [5.393, 5.808, 19.818], [0.411, 7.468, 19.825], [7.069, 2.478, 19.831], [3.743, 0.813, 19.834], [2.077, 4.14, 19.824], [6.232, 8.298, 20.556], [1.248, 1.641, 20.55], [7.89, 4.981, 20.55], [4.573, 3.313, 20.555], [2.904, 6.631, 20.561]]}}], "notes_on_the_results": {"notes": ["in cell 1 the two interfaces together are rich in the semiconductor's anions, as the search could choose among a face's endings and add atoms; a real contact with fewer to draw on could have another barrier", "in its cell the two crystals have mixed, so the interface isn't abrupt: the barrier there is that of the mixed layer found, and not of the contact's own crystal and face, and the interface energy includes the heat of that reaction, as far as this thin cell and short search let it go", "the search could add or remove atoms at the chemical potentials given, as if from a reservoir, and the interface energy includes what that gained; had the two crystals been their only source, with pure elements left over or the alloy's proportions shifted, the same cells would give 0.95 J/m², or less if those elements reacted in turn", "along (001) this ordered alloy is a stack of pure planes, and the search tried only three of each face's four endings, so which parent compound's layer meets the contact, and a surplus of up to a plane, may come from that limit or from only a slight preference"]}, "run_times": ["structure search with the learned potential PET-MAD (121 atoms): 812 s on 16 vCPUs (AMD EPYC).", "r²SCAN relaxation in our DFT code (121 atoms): 149 s on 16 vCPUs (AMD EPYC).", "r²SCAN single point in our DFT code (121 atoms): 991 s on 16 vCPUs (AMD EPYC)."]}